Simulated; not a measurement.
{"formula": "Na4NiRhO6", "space_group": "C2", "property": "relaxed structure and formation energy", "method": {"name": "r²SCAN+U (U = 2.4 eV on Ni)", "program": "dft", "known_error": "On oxides and halides with a U in our tests, it missed measured formation enthalpies by 0.03 eV per atom and volumes by 1% on average. Its competing phases and elements may have used any of our builds. Put on one zero, their energies agreed within 0.13 meV per atom in nine of ten, but about one magnetic run in fifty ended in another state."}, "notes": ["The hull is built from a list of measured and predicted phases of these elements, in the same method. Most of those were relaxed by a learned potential and then loosely by DFT, which in a few left the potential's cell as it was.", "The energies of the metals with a U, and of O₂, F₂ and Cl₂, each have a shift that is fitted to measured formation enthalpies.", "A label such as Na1 counts that element's sites, in the structure's order.", "The formation energy is relative to bcc Na, Ni's fitted energy, fcc Rh and O₂'s fitted energy.", "Our list of phases has no other structure of this formula, so none was compared.", "The calculation leaves out spin–orbit coupling, which is strong on Rh, and can change or remove the moments, and with them the order and any gap.", "r²SCAN+U can choose the wrong magnetic order, or give one to a crystal that really has none."], "caution": "Some of these results are doubtful; see the notes after them.", "values": {"formation_energy_eV_per_atom": -1.41, "energy_above_hull_meV_per_atom": 26, "band_gap_eV": 0.3, "gap_is_direct": false, "least_direct_gap_eV": 0.4, "density_g_per_cm3": 4.49, "volume_Å3_per_atom": 10.78, "magnetic_order": "ferrimagnetic", "kind_of_order_is_decided_in_this_method": true, "net_moment_μB_per_formula_unit": 1.0, "dimensions_of_bonding": 3, "is_polar": true, "nearest_neighbours_Å": {"Rh–O": 1.94, "Ni–O": 2.01, "Na–O": 2.23}, "neighbours": {"Na1, Na2 and Na3": "6 O at 2.24 to 2.48 Å [NaO₆ octahedron, uneven bonds, angles 75 to 105°]", "Na4": "6 O (2 at 2.23, 2 at 2.25 and 2 at 2.26 Å) [NaO₆ octahedron, angles 79 to 99°]", "Ni": "6 O (4 at 2.01 and 2 at 2.07 Å) [NiO₆ octahedron, angles 79 to 95°]", "Rh": "6 O (2 at 1.94 and 4 at 2.00 Å) [RhO₆ octahedron, angles 80 to 95°]", "O1, O2 and O3": "1 Rh at 1.94 to 2.00 Å, 1 Ni at 2.01 to 2.07 Å and 4 Na at 2.23 to 2.48 Å"}, "shortest_distances_of_other_pairs_Å": {"Na–Na": 2.91, "Na–Rh": 3.04, "Na–Ni": 3.05, "Ni–Rh": 3.07}, "lowest_mixture_of_other_formulas": [{"formula": "Na3RhO4", "space_group": "C2/m", "share_of_atoms": 0.667, "formation_energy_eV_per_atom": -1.474, "structure_is_from": "our own calculations"}, {"formula": "NaNiO2", "space_group": "C2/m", "share_of_atoms": 0.333, "formation_energy_eV_per_atom": -1.359, "structure_is_from": "the Materials Project"}], "energy_above_that_mixture_meV_per_atom": 26}, "structure": {"cell": {"a": 5.349, "b": 9.171, "c": 5.584, "beta": 109.24}, "sites": [["Na", "2a", 0, 0, 0], ["Na", "2a", 0, 0.317, 0], ["Na", "2a", 0, 0.661, 0], ["Na", "2b", 0, 0.1575, 0.5], ["Ni", "2b", 0, 0.825, 0.5], ["Rh", "2b", 0, 0.489, 0.5], ["O", "4c", 0.1998, 0.656, 0.7058], ["O", "4c", 0.2556, 0.8466, 0.2929], ["O", "4c", 0.256, 0.9744, 0.7052]], "relaxed_in": "r²SCAN+U (U = 2.4 eV on Ni)", "before_relaxation": {"source": "a guess, made by putting other elements into another crystal's structure, and relaxing or resizing it with learned potentials", "space_group": "C2", "cell": {"a": 5.261, "b": 9.098, "c": 5.542, "beta": 108.94}, "sites": [["Na", "2a", 0, 0, 0], ["Na", "2a", 0, 0.315, 0], ["Na", "2a", 0, 0.6571, 0], ["Na", "2b", 0, 0.1566, 0.5], ["Ni", "2b", 0, 0.8241, 0.5], ["Rh", "2b", 0, 0.489, 0.5], ["O", "4c", 0.1994, 0.6626, 0.7033], ["O", "4c", 0.2379, 0.8405, 0.2979], ["O", "4c", 0.2445, 0.9687, 0.7043]]}}, "notes_on_the_results": {"notes": ["DFT reaches this structure both by itself and after a learned potential has taken the relaxation's first steps. No distortion of lower symmetry was looked for, except any that an order of spins or orbitals brings, so the crystal may be unstable against one.", "Through their 6 O, Na1 to Na3 each share edges with 8 Na, 2 Ni and 2 Rh, and corners with 2 Na (Na–O–Na 165°), 2 Ni and 2 Rh. Through its 6 O, Na4 shares edges with 6 Na, 3 Ni and 3 Rh, and corners with 6 Na (Na–O–Na 165°). Through its 6 O, Ni shares edges with 9 Na and 3 Rh, and corners with 6 Na. Through its 6 O, Rh shares edges with 9 Na and 3 Ni, and corners with 6 Na.", "A distortion to a lower symmetry strains the crystal by up to 1.1% and shifts atoms by up to 0.06 Å, which is averaged out in the structure that is given. Before that averaging, Ni has 6 O at 1.94 to 2.08 Å; Rh has 6 O at 1.93 to 2.07 Å.", "Occupations of the d shells' natural orbitals, out of 1 for each spin, with U = 2.4 eV on Ni: Ni, majority 1.00 × 2, 0.99, 0.97, 0.78 and minority 1.00 × 3, 0.27, 0.19.", "The electrons with a U may settle in several states, and this is the lowest that a search found in this cell.", "The band gap is indirect, from a point near k = (0.32, 0.11, 0.28) to a point near k = (0.31, 0.3, −0.22). Both edges of the gap belong to the minority spin. The least direct gap within one spin lies at a point near k = (0.3, 0.3, −0.37). Here k is in the reciprocal axes of the conventional cell.", "The crystal has moments on Rh, which has no U, and in our tests on such compounds the gap in r²SCAN+U was typically a third of HSE06's."]}, "run_times": {"relaxation_and_ground_state": ["The learned potential PET-OMat, first guess at the structure, which DFT may not use (12 atoms): 8 s on 4 vCPUs (AMD EPYC).", "r²SCAN+U single point, 18 runs: from 13 s (12 atoms, 96 k-points, spin-polarised, light settings) to 56 s (12 atoms, 84 k-points, spin-polarised) on 4 vCPUs (Intel Xeon), summing to 11 min.", "r²SCAN+U single point, 20 runs (spin-polarised): from 6 s (24 atoms, 50 k-points, light settings) to 81 s (24 atoms, 384 k-points) on 16 vCPUs, summing to 9.4 min.", "r²SCAN+U search for the lowest filling of the orbitals, 4 runs (spin-polarised, light settings): from 40 s to 5.1 min (both of those: 12 atoms, 3×3×3 k-mesh) on 4 vCPUs (Intel Xeon), summing to 7.8 min.", "r²SCAN+U relaxation, 11 runs: from 9 s (12 atoms, 160 k-points, spin-polarised, 5 steps) to 1.7 min (24 atoms, 72 k-points, spin-polarised, 13 steps) on 16 vCPUs, summing to 6.6 min.", "r²SCAN+U single point (12 atoms, 84 k-points, spin-polarised): 4.7 min on 4 vCPUs (Intel Xeon).", "r²SCAN+U single point with band energies, 2 runs (12 atoms, 7×7×7 k-mesh, spin-polarised): 36 s (bands at 75 k-points) and 2.8 min (bands at 488 k-points) on 16 vCPUs (Intel Xeon).", "Together these used 6.7 vCPU-hours."]}}